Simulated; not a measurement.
{"formula": "BaSr7Ca5", "space_group": "Imm2", "property": "Bader charges", "method": {"name": "r²SCAN, with Bader's analysis of the density", "program": "our DFT code", "known_error": "In our tests on over 100 crystals, our DFT code's and VASP's mean charges of an element differed by 0.01 e in the median, and by about 0.3 e at most, in perchlorates, where our DFT code's match a calculation with all the electrons."}, "notes": ["Sites are numbered by element in the order of the structure's list, and are given only where an element's atoms differ by 0.05 e or more.", "A Bader charge is not an oxidation state: in a salt it's usually smaller, and in an alloy it also counts how the atoms share the space.", "Our own script averages the atoms' charges, and gives any maximum of the density on a bond between two like atoms of a non-metal or metalloid to those atoms."], "caution": "Some of these results are doubtful; see the notes after them.", "structure": {"cell": {"a": 7.63, "b": 13.557, "c": 13.754}, "sites": [["Ba", "2a", 0, 0, 0], ["Sr", "2a", 0, 0, 0.3479], ["Sr", "2a", 0, 0, 0.6408], ["Sr", "2b", 0, 0.5, 0.2696], ["Sr", "4d", 0, 0.2983, 0.4954], ["Sr", "4d", 0, 0.3489, 0.9929], ["Ca", "2b", 0, 0.5, 0.7211], ["Ca", "8e", 0.2497, 0.2543, 0.7435]], "relaxed_in": "r²SCAN", "starting_structure": "a calculated one from the Alexandria database"}, "values": {"mean_charges_e": null}, "ground_state": {"method": "r²SCAN", "program": "our DFT code", "energy_above_hull_meV_per_atom": 49, "magnetic_order": "ferromagnetic", "kind_of_order_is_decided_in_this_method": false}, "notes_on_the_results": {"notes": ["A run for this analysis departs from the ground state's: a moment differs by 0.80 μB. So one of the two isn't converged, or they are in different states. For that reason its figures, which follow, don't count as the crystal's values.", "Bader charges, in e, as each element's mean: Ba +1.06 and Sr +0.58.", "The density has maxima away from the nuclei, whose 1.69 electrons per formula unit belong to no atom.", "Some are so faint that a small change of the density could remove them. Ca has −0.69 e with them and about −1.03 without, so its charge is not settled.", "Where an element's atoms differ, their charges by site are: Sr1 +0.72, Sr2 +0.67, Sr3 +0.21, Sr4 +0.52 and Sr5 +0.72.", "The atoms' regions have mean volumes, in Å³, of: Ba 46.9, Sr 44.0 and Ca 64.5. They leave out 5% of the cell, where the density is under 0.001 electrons per bohr³ or belongs to no atom.", "The remaining notes are on the crystal's structure and ground state.", "The magnetic order is undecided, since no order with opposed spins was tried. DFT often gives a metal weak moments that the real one lacks, so this one's may not be real."]}, "run_times": {"this_property": ["Our DFT code, r²SCAN single point with Bader charges, 2 runs (13 atoms, 144 k-points, spin-polarised): 6.0 to 7.1 min each on 16 vCPUs (AMD EPYC)."]}}